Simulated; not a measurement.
{"formula": "Ba3Ag3In", "space_group": "Cmcm", "property": "orbital make-up of the electronic states", "method": {"name": "r²SCAN, with Löwdin's projections of the states", "program": "our DFT code", "known_error": "In our tests on 61 crystals, our DFT code and VASP agreed within 0.05 eV on a centre and 1 point on a share nine times in ten, but another choice of orbitals often changes a share by 10 to 60% of itself, and typically moves a centre by 0.1 eV, or by 0.3 for an early metal's d and 0.7 for a metal's p."}, "notes": ["Our DFT code projects the states on free atoms' orbitals, made orthogonal by Löwdin's method, and our own script averages over energy, so counts and shares are approximate.", "A shell's centre is the mean energy of the middle 80% of its filled states, over all its element's atoms, and its marks are the means around their 10% and 90% points. Its count includes its share of the bonds, so a formally empty shell has one too.", "Energies are from the Fermi level, and states are counted down to −12 eV, or −17 for Ba 5p, In 5s and In 5p. A shell may have gaps between its marks, so its centre is a mean and needn't be a level. Weight in a distant band can pull a mark far out, and the centre too.", "Densities of states are of both spins, and are converged to about 5%, except beside narrow peaks and in dips. Those at the Fermi level are averaged over about 0.1 eV, so beside a steep edge they take in its tail.", "The rest of the states lies in shells that aren't named, such as most elements' outer s, or in no orbital, as between the atoms. Most metals' empty p shells aren't projected on, so their neighbours' counts and shares take in part of that weight.", "The empty d shell of Ba is projected on for the shares, and not for the counts.", "The d shell of Ba is wide enough to take in part of the neighbours' states, so its weight at the Fermi level can be too high.", "These states are calculated without spin–orbit coupling, which would split Ba 5p and In 5p."], "values": {"filled_shells": {"Ba 5p": {"electrons_per_atom": 6.0, "centre_eV": -14.28, "lower_mark_eV": -14.6, "upper_mark_eV": -14.1}, "Ag 4d": {"electrons_per_atom": 9.9, "centre_eV": -4.89, "lower_mark_eV": -5.4, "upper_mark_eV": -4.4}, "In 5s": {"electrons_per_atom": 1.6, "centre_eV": -5.18, "lower_mark_eV": -6.4, "upper_mark_eV": -1.8}, "In 5p": {"electrons_per_atom": 3.1, "centre_eV": -1.35, "lower_mark_eV": -4.8, "upper_mark_eV": -0.2}}, "states_at_the_fermi_level_per_eV_per_atom": 0.7, "mean_states_per_eV_per_atom_in_ranges_from_the_fermi_level": {"−1.5 to 0 eV": 0.52, "−0.3 to 0 eV": 0.71, "0 to 0.3 eV": 0.62, "0 to 1.5 eV": 0.84}, "shares_at_the_fermi_level_percent": {"Ba 5d": 55, "In 5p": 24, "Ag 4d": 2, "In 5s": 1, "the rest": 18}, "states_at_the_fermi_level_per_eV_per_atom_of_its_element": {"Ba 5d": 0.9, "Ag 4d": 0.04, "In 5s": 0.031, "In 5p": 1.15}}, "structure": {"cell": {"a": 4.864, "b": 12.031, "c": 15.789}, "sites": [["Ba", "4c", 0, -0.0023, 0.25], ["Ba", "8f", 0, 0.2834, 0.0998], ["Ag", "4c", 0, 0.6952, 0.25], ["Ag", "8f", 0, 0.4301, 0.5921], ["In", "4a", 0, 0, 0]], "relaxed_in": "r²SCAN", "starting_structure": "a calculated one from the Alexandria database"}, "ground_state": {"method": "r²SCAN", "program": "our DFT code", "energy_above_hull_meV_per_atom": 32, "magnetic_order": "none"}, "notes_on_the_results": {"notes": ["Within 1.5 eV of the Fermi level the density of states, per eV and atom and averaged over about 0.1 eV, is highest (1.42) at the upper end of that range. Within 1.5 eV of the Fermi level it is lowest (0.30) at −1.05 eV."]}, "run_times": {"this_property": ["Our DFT code, r²SCAN single point with density of states, 2 runs (14 atoms, 192 k-points, 1,125-point k-mesh for the density of states): 63 to 81 s each on 16 vCPUs (AMD EPYC).", "Of these, the runs added for the analysis of the shells (methods run: r²SCAN) used 17 vCPU-minutes.", "Of these, the runs added for the analysis of the Fermi level (methods run: r²SCAN) used 22 vCPU-minutes.", "A calculation may also rest on runs that weren't added for it."]}}